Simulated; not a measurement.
{"formula": "Ba7AgBi2O2", "space_group": "I4/mmm", "property": "Bader charges", "method": {"name": "r²SCAN+rVV10, with Bader's analysis of the density", "program": "our DFT code", "known_error": "In our tests on over 100 crystals, our DFT code's and VASP's mean charges of an element differed by 0.01 e in the median, and by about 0.3 e at most, in perchlorates, where our DFT code's match a calculation with all the electrons."}, "notes": ["Sites are numbered by element in the order of the structure's list, and are given only where an element's atoms differ by 0.05 e or more.", "A Bader charge is not an oxidation state: in a salt it's usually smaller, and in an alloy it also counts how the atoms share the space.", "Our own script averages the atoms' charges, and gives any maximum of the density on a bond between two like atoms of a non-metal or metalloid to those atoms.", "Electrons between the atoms, as in an electride, count as an atom's unless the density has a maximum there.", "The values leave out spin–orbit coupling.", "The remaining notes are on the crystal's structure and ground state.", "r²SCAN+rVV10 can give a metal moments that are too large, or that the real one lacks, and can choose the wrong order."], "caution": "The crystal's structure or ground state is in some doubt; see the notes after the results.", "values": {"mean_charges_e": {"Ba": 1.22, "Ag": -1.87, "Bi": -1.86, "O": -1.49}, "charges_of_unlike_sites_e": {"Ba1": 1.11, "Ba2": 1.31, "Ba3": 1.21}, "mean_basin_volumes_Å3": {"Ba": 30.1, "Ag": 50.8, "Bi": 61.3, "O": 16.7}}, "structure": {"cell": {"a": 5.34, "c": 29.256}, "sites": [["Ba", "2a", 0, 0, 0], ["Ba", "4e", 0, 0, 0.1994], ["Ba", "8g", 0, 0.5, 0.0945], ["Ag", "2b", 0, 0, 0.5], ["Bi", "4e", 0, 0, 0.3207], ["O", "4e", 0, 0, 0.0949]], "relaxed_in": "r²SCAN+rVV10", "starting_structure": "a calculated one from the Alexandria database"}, "ground_state": {"method": "r²SCAN+rVV10", "program": "our DFT code", "energy_above_hull_meV_per_atom": 41, "magnetic_order": "antiferromagnetic"}, "notes_on_the_results": {"notes": ["The remaining notes are on the crystal's structure and ground state.", "In its magnetic order, a distortion strains the crystal by up to 0.3% and shifts atoms by up to 0.02 Å, which is averaged out in the structure that is given.", "The ground state's bands, in r²SCAN+rVV10, touch or overlap only slightly, and that functional can close a real gap."]}, "run_times": {"this_property": ["Our DFT code, r²SCAN+rVV10 single point with Bader charges (24 atoms, 144 k-points, spin-polarised): 3.7 min on 16 vCPUs (AMD EPYC)."]}}